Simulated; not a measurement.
{"formula": "GeS", "space_group": "P2_1/m", "property": "point defect", "of": {"defect": "Ge vacancy"}, "method": {"name": "r²SCAN+rVV10 supercell at one k-point, searched from several starting structures in PBEsol, corrected for its size, and set against HSE06's band edges", "program": "VASP 6.6.1, with our DFT code for the band edges and the permittivity, and pydefect 0.10.1 for the correction"}, "notes": ["Charges from +2 to −2 were calculated, in a supercell of 48 atoms whose images lie 10.6 Å apart. There, at one mean-value k-point, away from Γ, VASP relaxed 24 defect structures with PBEsol, and then, with r²SCAN+rVV10, the best at each charge that the defect held. A relaxation stops, often at its first step in the second functional, once it is predicted to gain under 4 meV more in the first or 8 meV in the second, and that gain is counted. One that runs out of steps may have up to 50 meV left. The size correction (after Kumagai and Oba) uses a static permittivity of 10 to 40 by axis.", "At a charge of 0 or above, the vacancy's holes can bond the anions around it in many ways. So further starting structures brought those anions together, or moved one towards the empty site. The most promising new structures, if any, were also relaxed in r²SCAN+rVV10, and count where it finds them clearly lower. A still lower one isn't ruled out."], "caution": "Some of these results are doubtful; see the notes after them.", "structure": {"cell": {"a": 4.495, "b": 3.636, "c": 5.639, "beta": 110.66}, "sites": [["Ge", "2e", 0.2421, 0.25, 0.389], ["S", "2e", 0.1326, 0.25, 0.7771]], "relaxed_in": "r²SCAN+rVV10", "starting_structure": "a calculated one from the Alexandria database"}, "values": {"host_band_gap_eV": 0.47, "stable_charges": [0, -1, -2], "transition_levels": [{"charges": "0/-1", "above_valence_band_eV": 0.01, "below_conduction_band_eV": 0.46, "kind": "shallow acceptor"}, {"charges": "-1/-2", "above_valence_band_eV": 0.03, "below_conduction_band_eV": 0.44, "kind": "shallow acceptor"}], "formation_energy_with_fermi_level_at_valence_band_top_eV": {"0": 0.66, "-1": 0.67, "-2": 0.69}, "formation_energy_with_fermi_level_in_mid_gap_eV": 0.23, "growth_for_these_energies": {"favours_the_defect": "most", "chemical_potentials_from_elements_at_0_K_eV": {"Ge": 0.0}, "in_equilibrium_with": ["the phases into which the crystal would decompose, in its place", "elemental Ge"]}}, "ground_state": {"method": "r²SCAN+rVV10", "program": "our DFT code", "energy_above_hull_meV_per_atom": 50, "magnetic_order": "none"}, "notes_on_the_results": {"notes": ["The perfect crystal gains by a distortion that a defect or a carrier set off in another calculation, so it is probably unstable at 0 K, and these numbers are for the undistorted form.", "Aligned by the mean electrostatic potential, HSE06's valence-band top lies 0.11 eV below r²SCAN+rVV10's, and its conduction-band bottom 0.18 eV above r²SCAN+rVV10's, whose gap is 0.18 eV with the supercell's settings. Unless it is said below, a deep level stays put while those edges move, so its depth changes by that edge's shift.", "The level (0/−1) is shallow: no deeper state of its hole was found by a search that began in PBEsol, and a hydrogen-like model with a calculated band mass of 0.21 free-electron masses binds it by under 0.01 eV. The level (−1/−2) is shallow: no deeper state of its hole was found by a search that began in PBEsol, and a hydrogen-like model with a calculated band mass of 0.21 free-electron masses binds it by roughly 0.026 eV.", "At a charge of −2, its 3 nearest S (at first 2.42 Å away) move by up to 0.1 Å outwards and 0.1 Å inwards, and its 2 nearest Ge (at first 2.86 Å away) move about 0.05 Å outwards.", "At a charge of 0 it or the atoms near it can rearrange, but the best such structure that was found misses being stable by 0.49 eV where it comes nearest: its 3 nearest S (at first 2.42 Å away) move by up to 0.1 Å outwards and 0.1 Å inwards, and its 2 nearest Ge (at first 2.86 Å away) move about 0.1 Å outwards.", "These energies put the crystal 50 meV per atom above its competing phases of other formulas, so it is taken as level with them, which narrows the chemical potentials' range or fixes them.", "With the Fermi level at the valence-band top, the formation energy is 2.55 eV at a charge of +2. By these runs that charge is never stable, and in a larger cell the defect may not keep it.", "With the Fermi level less than 0.12 eV below the conduction-band bottom its energy is below zero, so it would form until it had pushed the Fermi level back.", "The remaining notes are on the crystal's structure and ground state.", "Another structure of this formula, a measured one (COD 2107064) in space group Pnma, whose strongest bonds, judged by their lengths, form layers, lies 30 meV per atom below the crystal.", "In r²SCAN+rVV10, a gap as narrow as this crystal's is often half the real one, or less."], "on_the_method": {"known_error": "This sort of defect wasn't checked systematically, but donors' levels deeper than 0.1 eV were 0.4 eV from measured ones on average, and anion vacancies' 0.6 eV; formation energies were 0.5 eV off for Schottky and Frenkel pairs, nearly all in halides, and a like calculation of neutral oxygen vacancies was 0.8 eV off."}}, "run_times": {"this_property": ["Our DFT code, r²SCAN single point, 2 runs (4 atoms): 4 s (96 k-points) and 8 s (420 k-points) on 4 vCPUs (AMD EPYC).", "Our DFT code, r²SCAN single point with band energies, 4 runs (4 atoms, 270 k-points): from 5 s (bands at 20 k-points) to 10 s (bands at 390 k-points) on 4 vCPUs (AMD EPYC), summing to 29 s.", "Our DFT code, HSE06 single point with band energies, 3 runs (4 atoms, 180 k-points): from 54 s (bands at 5 k-points) to 69 s (bands at 10 k-points) on 16 vCPUs (AMD EPYC), summing to 3.0 min.", "Our DFT code, r²SCAN single point with band energies (4 atoms, 200 k-points, bands at 4 k-points): 6 s on 4 vCPUs (AMD EPYC).", "Our DFT code, r²SCAN DFPT Γ-point phonons, permittivity and Born charges with their ground state (4 atoms, 420 k-points, further k-points of its own for the field's response): 32 s on 16 vCPUs (AMD EPYC).", "pydefect, finite-size charge corrections, 20 runs: 2 to 3 s each on 4 vCPUs, summing to 42 s.", "Its runs, timed or not, include those on the perfect crystal, and any on an element, but not those behind its hull of competing phases."]}}